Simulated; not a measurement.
{"step": "a step that breaks Ga149–H267 and H268–H269 and forms Ga142–O154 and H267–H269, which the search gave in place of Ga–H + H′₂ → Ga–H′ + HH′", "site": "a dangling bond on Ga, backed by three N", "place": "0.6 Å into the Al₀.₂₅Ga₀.₇₅N from interface 1, the metal face, (0001), of Al₀.₂₅Ga₀.₇₅N under SiO₂", "stack": "SiO₂ on the polar faces of Al₀.₂₅Ga₀.₇₅N", "model": "The clean cell has 266 atoms and is 11.5 × 11.5 Å in the plane. It repeats 12 Å of Al₀.₂₅Ga₀.₇₅N and 13 Å of amorphous SiO₂, with no vacuum. In the plane the Al₀.₂₅Ga₀.₇₅N has r²SCAN's lattice constant of GaN (a = 3.184 Å). About a quarter of each plane's cations are Al, at random, but its band edges are an ordered alloy's. The film is one small, fully bonded network of about 2.3 g/cm³, which stands in for the glass. Interface 1 has nine Ga–O and three Al–O bonds to the film. Interface 2 has seven N–Si and four N–Ga bonds to the film, with four Ga atoms in the film beside it. Both faces' bonding was chosen by counting electrons, to fill every bond and to offset the crystal's polarisation. The cell has one threefold Al atom and three threefold O atoms. The cell began with the bonds of a model of SiO₂ on the polar faces of GaN. That is one of 48 networks that were annealed by switching bonds under a model of springs, with six H atoms on chosen sorts of site. The learned potential PET-MAD relaxed the lowest, and r²SCAN chose among eight for a low energy, a clean gap, a small field in the channel and a usual density. The cell was aged until 47 anneals and pushes with PET-MAD proposed nothing that r²SCAN put 0.01 eV lower. r²SCAN then relaxed its atoms and its period. A real interface has many local structures, and this is only one.", "method": "Plane-wave PAW DFT in our DFT code, with waves that fade out about a cutoff of 510 eV and end at 561, the one k-point (¼, ¼, ¼) and 0.01 eV of Gaussian smearing. A model of springs sketched routes for this step, with its possible partners and the sides from which they meet. A learned potential followed those, and proposed 2 routes. The meta-GGA r²SCAN took a single point at each one's top, and relaxed the ends of each, with all atoms free in a fixed lattice. It ran a climbing-image nudged elastic band of five inner images on 1 of them. The screened hybrid HSE06 then relaxed that route's ends and band again. The values in the double range-separated hybrid HISS are single points on HSE06's structures. The values in r²SCAN+rVV10 and the GGA RPBE are single points on r²SCAN's structures. The periodic images of each stage's fitted dipole are removed by this study's own model of layered dielectrics. Every functional's start, top and end were solved with a search for lower electronic states. This is one step at one site of one model, and another mechanism can be lower. The energies have no vibrations, tunnelling or temperature.", "known_errors": "Against 10 measured activation energies of H₂'s reaction with dangling bonds and of the H's loss, with zero-point terms, HSE06 was 0.35 eV off on average (16% of their size). That missed our marks, but beat predicting no change between like cases. The others' mean misses were: HISS 0.36 eV (17%), r²SCAN 0.39 eV (18%). At the Si and Ge of a channel, its barriers counted from H₂ in the gas were on average 0.33 eV too low (21%), and its energies to free an H atom 0.48 eV too high (18%). Some of the measured barriers count from H₂ dissolved in the oxide, which could move that first error by 0.1 eV (6%) either way. Those are all in Si, SiGe, SiC or SiO₂, and no other material's, passivant's or step's energy was checked. In 162 cases drawn at random, a wider search from another seed found a top over 0.1 eV lower in r²SCAN for 11, by up to 1.05 eV (65% of its barrier). In 124 cases, VASP's r²SCAN barrier on the same structures differed by 0.01 eV on average (0.9%).", "notes": ["The path was begun for the named step, so a more direct one between these ends can be much lower.", "In HSE06 and r²SCAN the start's H₂ is stretched, so it is bound to the site and not free.", "In r²SCAN another route's end, with the products placed otherwise, lies 0.22 eV under this one's, so the barrier from there is that much higher.", "The two paths differ in whether Ga142–O154 changes, so some of the functionals' spread may come from that."], "conventions": "The reaction energy is the end's less the start's. Each is this route's own local minimum, with the reactants or the products side by side, and their lowest form can lie well under it. Atoms keep their numbers in the clean stack, but for added ones and the site's own H, which follow those, and z runs across the layers. Each near atom is given in one periodic image, so a bond may cross the cell's edge. An IAO charge is an atom's charge in our DFT code's intrinsic atomic orbitals.", "bonds_in_HSE06": {"broken": ["Ga149–H267", "H268–H269"], "formed": ["Ga142–O154", "H267–H269"]}, "barrier_eV": {"HSE06": 0.64, "HISS": 0.81, "r²SCAN": 0.6, "r²SCAN+rVV10": 0.6, "RPBE": 0.54}, "reverse_barrier_eV": {"HSE06": 0.13, "HISS": 0.2, "r²SCAN": 0.07, "r²SCAN+rVV10": 0.07, "RPBE": 0.09}, "reaction_energy_eV": {"HSE06": 0.52, "HISS": 0.61, "r²SCAN": 0.53, "r²SCAN+rVV10": 0.53, "RPBE": 0.45}, "eV over the neutral passivated site alone and H₂ in the gas": {"start": {"HSE06": -0.26, "HISS": -0.38, "r²SCAN": -0.3, "r²SCAN+rVV10": -0.4, "RPBE": 0.09}, "top": {"HSE06": 0.39, "HISS": 0.43, "r²SCAN": 0.3, "r²SCAN+rVV10": 0.2, "RPBE": 0.63}, "end": {"HSE06": 0.26, "HISS": 0.23, "r²SCAN": 0.23, "r²SCAN+rVV10": 0.13, "RPBE": 0.54}}, "agreement_of_the_functionals": {"spread_of_the_barrier": "0.27 eV, or 42% of HSE06's barrier", "all_give_the_reaction_energy_one_sign": true}, "paths": {"HSE06": {"distance_along_it_angstrom": [0.0, 0.57, 1.1, 1.66, 2.21, 2.68, 3.26], "uncorrected_energy_eV": [0.0, 0.01, 0.11, 0.31, 0.64, 0.55, 0.52], "lengths_angstrom": {"Ga142–O154": [2.64, 2.43, 2.36, 2.3, 2.26, 2.21, 2.22], "Ga149–H267": [1.54, 1.54, 1.54, 1.56, 1.75, 1.97, 2.05], "Ga149–H268": [3.45, 3.39, 3.34, 3.08, 2.98, 3.18, 3.23], "H267–H269": [2.57, 2.47, 2.06, 1.55, 0.92, 0.79, 0.77], "H268–H269": [0.78, 0.78, 0.77, 0.79, 1.15, 1.65, 2.05]}}, "r²SCAN": {"distance_along_it_angstrom": [0.0, 0.51, 1.0, 1.48, 1.98, 2.51, 3.03], "uncorrected_energy_eV": [0.0, 0.05, 0.17, 0.36, 0.6, 0.55, 0.53], "lengths_angstrom": {"Ga149–H267": [1.53, 1.53, 1.54, 1.57, 1.79, 1.98, 2.04], "Ga149–H268": [3.43, 3.41, 3.28, 3.01, 3.0, 3.2, 3.23], "H267–H269": [2.58, 2.26, 1.87, 1.4, 0.88, 0.78, 0.77], "H268–H269": [0.78, 0.77, 0.77, 0.81, 1.24, 1.76, 2.12]}}}, "hydrogen's_vibrations_in_r²SCAN": {"moving_atoms_with_all_others_held": ["H267", "H268", "H269"], "harmonic_modes_per_cm": {"start": [364, 428, 573, 655, 701, 813, 1093, 2056, 3737], "top": ["107i", 488, 571, 765, 1043, 1086, 1316, 1638, 2523], "end": [164, 340, 389, 553, 773, 800, 848, 1883, 4005]}, "zero_point_energy_to_add_eV": {"barrier": {"H": -0.061, "D": -0.043}, "reverse_barrier": {"H": -0.02, "D": -0.014}, "reaction_energy": {"H": -0.041, "D": -0.029}}}, "rates": {"about": "Estimates as (kT/h) exp(−barrier/kT), with any zero-point term above, and with no entropy or tunnelling. They are for atoms that already lie as at that end, so the supply of a reactant isn't in them. A barrier under 0.15 eV has none, nor has a path with no top between its ends, or an end that is held or that lies over a dip. The isotope ratio is from the harmonic partition functions of the modes above. An error of 0.1 eV is a factor of 18 at 125 °C, and of 6 at 400 °C.", "forward at 125 °C": {"log10_per_second": {"HSE06": 5.6, "HISS": 3.4, "r²SCAN": 6.1, "r²SCAN+rVV10": 6.1, "RPBE": 6.9}, "spread_in_decades": 3.5, "rate_over_that_with_D_for_every_moving_H": 2.3}, "forward at 400 °C": {"log10_per_second": {"HSE06": 8.8, "HISS": 7.5, "r²SCAN": 9.1, "r²SCAN+rVV10": 9.1, "RPBE": 9.6}, "spread_in_decades": 2.1, "rate_over_that_with_D_for_every_moving_H": 2.0}, "reverse at 125 °C": {"log10_per_second": {"HISS": 10.6}, "rate_over_that_with_D_for_every_moving_H": 2.0}, "reverse at 400 °C": {"log10_per_second": {"HISS": 11.8}, "rate_over_that_with_D_for_every_moving_H": 1.9}}, "electrons_in_HSE06": {"gap of Al₀.₂₅Ga₀.₇₅N, eV": 3.72, "start": {"iao_charges": {"H267": -0.1, "H268": 0.01, "H269": 0.15, "Ga149": 0.66}}, "top": {"iao_charges": {"H267": -0.04, "H268": -0.17, "H269": 0.16, "Ga149": 0.83}}, "end": {"iao_charges": {"H267": 0.08, "H268": -0.21, "H269": 0.09, "Ga149": 0.9}, "localised orbitals over the valence edge of Al₀.₂₅Ga₀.₇₅N": [{"eV": 0.0, "spin": "both", "filling": 1.0, "largest_shares": {"H268": 0.27, "H156": 0.1, "N125": 0.07, "N123": 0.05}}]}}, "ends_in_HSE06": {"start": [{"atom": "H267", "bonds_angstrom": {"Ga149": 1.539}}, {"atom": "H268", "bonds_angstrom": {"H269": 0.784, "Al141": 1.927}, "bond_angles_degrees": [84.9]}, {"atom": "H269", "bonds_angstrom": {"H268": 0.784}}, {"atom": "Ga149", "bonds_angstrom": {"H267": 1.539, "N133": 1.974, "N123": 2.004, "N135": 2.016}, "bond_angles_degrees": [102.8, 105.6, 107.3, 108.4, 112.1, 119.5]}], "end": [{"atom": "H267", "bonds_angstrom": {"H269": 0.77}}, {"atom": "H268", "bonds_angstrom": {"Al141": 1.586}}, {"atom": "H269", "bonds_angstrom": {"H267": 0.77}}, {"atom": "Ga149", "bonds_angstrom": {"N123": 1.893, "N133": 1.909, "N135": 1.935}, "bond_angles_degrees": [113.8, 116.4, 116.7]}]}, "near_atoms_in_HSE06_angstrom": {"start": {"H269": [0.98, -1.0, 0.09], "H267": [-1.22, 0.32, 0.1], "H268": [1.56, -0.48, 0.13], "Ga149": [-1.46, 0.18, -1.41], "Al141": [1.57, -0.6, -1.79], "O152": [-0.34, -2.36, 0.12], "N123": [-0.13, -1.06, -2.27], "O260": [-1.6, -0.99, 2.08], "N135": [-1.0, 2.02, -2.1], "Si201": [-1.64, -2.29, 1.08], "Ga142": [0.8, 2.49, -1.75], "N126": [2.05, 1.14, -2.24], "O154": [2.65, 2.02, 0.08], "Ga148": [-0.57, -2.87, -1.62], "O219": [3.12, 0.15, 1.85], "Si178": [2.87, 1.73, 1.68], "N133": [-3.25, -0.31, -2.08], "O247": [-3.02, -2.27, 0.27], "N125": [2.91, -1.82, -2.09], "O259": [2.83, -2.35, 2.13], "Ga108": [-0.16, -1.08, -4.18], "O241": [-4.19, 1.37, 0.32], "Ga146": [-3.6, -2.14, -1.44], "Si197": [3.98, -1.21, 1.93], "H156": [2.51, -3.77, 0.06], "Ga120": [-1.03, 1.98, -4.1], "N104": [-1.5, 0.21, -4.73], "Ga118": [-3.26, -0.31, -4.02]}, "top, those over 0.1 Å from the start": {"H269": [0.0, 0.0, 0.0], "H267": [-0.88, 0.23, 0.09], "H268": [1.12, -0.24, -0.05], "Ga149": [-1.4, 0.15, -1.59], "Al141": [1.57, -0.57, -1.63], "O152": [-0.43, -2.41, 0.12], "O260": [-1.69, -0.97, 2.01], "N135": [-0.93, 2.01, -2.01], "Ga142": [0.93, 2.48, -1.58], "O154": [2.49, 2.17, 0.01], "O219": [3.12, 0.21, 1.68], "Si178": [2.79, 1.77, 1.6], "O247": [-3.11, -2.32, 0.28]}, "end, those over 0.1 Å from the start": {"H269": [-0.66, 0.21, 0.2], "H267": [-1.37, 0.49, 0.3], "H268": [1.32, -0.28, -0.03], "Ga149": [-1.41, 0.15, -1.72], "Al141": [1.59, -0.56, -1.56], "O152": [-0.47, -2.36, 0.11], "O260": [-1.71, -0.98, 2.03], "N135": [-0.92, 2.0, -2.01], "Si201": [-1.74, -2.33, 1.08], "Ga142": [0.95, 2.46, -1.57], "O154": [2.49, 2.17, 0.0], "O219": [3.19, 0.25, 1.74], "Si178": [2.78, 1.79, 1.6], "O247": [-3.14, -2.31, 0.29]}}, "run_times": ["r²SCAN relaxation in our DFT code (266 atoms): 43 s on 16 vCPUs (AMD EPYC).", "r²SCAN single point with a search for lower states in our DFT code, 4 runs (266 to 268 atoms): 146 to 413 s each on 16 vCPUs (AMD EPYC, Intel Xeon).", "sketches of the reaction's routes from a model of springs: 4 s on 2 vCPUs (AMD EPYC).", "searches for saddles and their ends with a learned potential, and not DFT (268 atoms): 49 s on one shared H100.", "r²SCAN single point in our DFT code, 2 runs (268 atoms): 40 to 93 s each on 16 vCPUs (AMD EPYC, AMD EPYC 9755).", "r²SCAN relaxation of a reaction's end in our DFT code, 4 runs (268 atoms): 114 to 513 s each on 16 vCPUs (AMD EPYC, Intel Xeon).", "r²SCAN elastic band in our DFT code (268 atoms): 1,160 s on 16 vCPUs (Intel Xeon 6975P-C).", "HSE06 relaxation in our DFT code (266 atoms): 25 s on one H100.", "HSE06 single point with a search for lower states in our DFT code (266 atoms): 35 s on one H200.", "HSE06 relaxation of a reaction's end in our DFT code, 2 runs (268 atoms): 474 to 573 s each on 16 vCPUs (AMD EPYC, Intel Xeon).", "HSE06 elastic band in our DFT code (268 atoms): 2,457 s on 32 vCPUs (AMD EPYC).", "HSE06 single point with a search for lower states in our DFT code, 3 runs (268 atoms): 624 to 1,063 s each on 32 vCPUs (AMD EPYC, Intel Xeon).", "HISS single point with a search for lower states in our DFT code, 3 runs (268 atoms): 842 to 1,377 s each on 32 vCPUs (Intel Xeon).", "HISS single point with a search for lower states in our DFT code (266 atoms): 73 s on one H100.", "RPBE single point with a search for lower states in our DFT code, 4 runs (266 to 268 atoms): 102 to 201 s each on 16 vCPUs (AMD EPYC, AMD EPYC 9755, Intel Xeon).", "r²SCAN+rVV10 single point with a search for lower states in our DFT code, 4 runs (266 to 268 atoms): 120 to 230 s each on 16 vCPUs (AMD EPYC, Intel Xeon).", "r²SCAN displacements of hydrogen in our DFT code, 3 runs (268 atoms): 450 to 701 s each on 16 vCPUs (AMD EPYC, Intel Xeon 6975P-C)."]}